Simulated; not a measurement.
{"material": "amorphous SiO₂/largely crystalline HfO₂ with an oxide layer of 75% Th and 25% Sr", "family": "dipole layers between amorphous silica and largely crystalline hafnia", "design": {"dopant": "Sr", "codopant": "Th", "share": 75}, "added_cations_1e14_per_cm2": {"Sr": 1.81, "Th": 5.44}, "method": "Learned potentials made this structure. NEP89 quenched the two films, and PET-MAD relaxed them, and then, with every mass set to 25 u, melted the middle of the stack at 5000 K, held it at 3200 K for 4.5 ps, cooled it to 1400 K in 9 ps and then to 100 K, and relaxed it. r²SCAN at 500 eV (PAW, Γ point, dipole correction) then relaxed it for up to 12 steps, towards 0.12 eV/Å. Atoms tagged 0 stayed where the potentials put them, and those tagged 2 moved as one body. The undoped stacks' and crystalline oxides' values were calculated beforehand in the DFT code, with the same PAW files. A threshold shift is the vacuum step of a blank, which is the same stack with a layer of HfO₂, less this stack's.", "check_against_measurements": "This method missed its check: for six elements, differences between mean shifts were 0.32 V off, where 0.25 was allowed and predicting no change gives 0.44. That supports a large change's direction, and not its size. The other quantities are unchecked. Measured with Sr alone, in other stacks: the most negative of five caps of unknown dose (Kirsch et al., Applied Physics Letters, 2008), whose shifts were 0.25 to 0.6 V in size (Sivasubramani et al., VLSI Symposium 2007). No measured shift was compared for Th.", "limits": "There is no silicon channel, gate metal or fixed charge, and the layer was put at the interface by hand. The potentials have no explicit long-range electrostatics. PET-MAD's energies favour large dipoles more than r²SCAN's do, so it probably exaggerates differences between layers. The slab's free faces can set its gap. The melt's height is fixed by an assumed volume for each oxide, which the added thickness mostly repeats.", "note": "This is one small glass. Its step scatters from glass to glass by 0.6 to 1.2 V, depending on the layer, so only the mean of many is a prediction. A state's shares are as the DFT code divides it among the atoms, and another division would give other shares.", "zero_of_the_shifts": "The blank only adds HfO₂ to HfO₂, which should shift nothing, yet its vacuum step lies 0.26 ± 0.05 V from that of the stack with no layer, for an unknown cause. So the zero of these shifts is unsure by about that much, and those from the blank were mostly more negative than the measured ones.", "threshold_shift_of_all_cells_V": {"mean": -0.555, "standard_error": 0.072, "cells": 128, "mean_from_the_stack_with_no_layer": -0.291}, "r2SCAN": {"vacuum_step_hafnia_less_silica_eV": -0.443, "slab_gap_eV": 4.05, "highest_filled_state_shares": {"Si": 0.0, "O": 0.94, "Hf": 0.03, "Th": 0.03, "Sr": 0.0}, "lowest_empty_state_shares": {"Si": 0.1, "O": 0.57, "Hf": 0.06, "Th": 0.25, "Sr": 0.03}, "threshold_shift_V": -0.949, "largest_force_left_eV_per_angstrom": 0.111, "dopants": {"Sr": {"effective_coordination_number": 4.31, "oxygen_bond_angstrom": 2.494, "share_of_its_oxygens_on_Si": 0.25, "share_of_its_oxygens_on_Hf": 0.75}, "Th": {"effective_coordination_number": 6.17, "oxygen_bond_angstrom": 2.382, "share_of_its_oxygens_on_Si": 0.3, "share_of_its_oxygens_on_Hf": 0.74}}, "Si_O_Si_bridges": 43, "oxygens_on_one_Si": 10, "O_O_bonds": 0}, "structure_from_the_learned_potentials": {"cell_angstrom": [10.5, 10.5, 29.0], "elements": "Si O O O O O O O O O Si Si O Si O O O O O Si O O Si Si Si O O Si O O O O O Si Si Si Si O O O Si O Si O O Si O Si O O O O O O O Si Si O O Si O Si Si O O Si O O O O O Si Hf Hf O Hf Hf O O O Hf O Hf O O O O O O O O O O O Hf Hf O O O O O O O O O O O Hf O O O Hf O Hf Hf O Hf O O Hf O Hf Hf O O Hf O O Hf O O Hf Hf O Hf O O O Hf O Hf O O Hf O O O Th O Th O O O O Sr O Th Th Sr Th O O O Th O O", "tags": "0100100000001111101000011001101000111101010101101010101100100110000111101112121222122222222111221122211212211212121112121222111221112121111212211111111111111111111111", "positions_angstrom": [[1.001, 0.464, 6.031], [0.797, 9.53, 9.91], [0.733, 9.462, 5.404], [10.414, 1.648, 5.689], [1.509, 8.029, 12.031], [9.079, 9.995, 8.368], [3.467, 5.588, 7.243], [7.79, 6.24, 5.043], [2.524, 7.428, 5.418], [0.857, 7.606, 7.356], [3.625, 1.691, 6.494], [9.263, 5.832, 5.625], [1.235, 0.058, 12.377], [2.546, 1.019, 12.584], [9.863, 4.004, 10.915], [4.424, 3.771, 11.676], [2.603, 7.168, 14.447], [1.061, 4.887, 7.592], [7.962, 2.433, 10.032], [0.24, 6.236, 7.985], [2.949, 3.075, 6.981], [9.174, 3.035, 7.722], [0.988, 7.881, 5.753], [3.868, 4.814, 12.859], [1.924, 6.801, 12.991], [4.939, 6.402, 5.094], [7.831, 2.153, 5.664], [9.413, 2.382, 10.853], [10.412, 6.254, 9.562], [4.55, 7.909, 7.175], [4.741, 1.902, 9.883], [6.599, 3.22, 7.722], [0.977, 0.293, 7.636], [2.572, 4.368, 7.855], [3.642, 2.941, 10.511], [0.02, 0.084, 8.94], [9.216, 5.413, 10.285], [7.34, 9.13, 10.241], [10.41, 6.859, 5.033], [5.966, 8.305, 12.133], [3.802, 6.824, 6.21], [3.025, 5.998, 12.101], [9.294, 2.764, 6.099], [0.626, 5.892, 13.438], [5.089, 1.95, 5.827], [5.794, 8.575, 10.57], [2.935, 3.916, 9.403], [7.906, 3.385, 8.699], [2.802, 4.119, 13.845], [3.947, 0.714, 7.728], [2.533, 2.053, 11.339], [9.305, 6.053, 7.25], [9.251, 1.983, 12.391], [6.349, 5.993, 7.204], [10.319, 1.414, 9.889], [3.872, 0.499, 14.546], [7.565, 9.588, 8.698], [6.233, 4.165, 5.268], [8.624, 6.272, 11.498], [6.339, 5.727, 5.598], [6.504, 0.295, 8.473], [4.963, 0.528, 8.998], [0.642, 9.263, 11.502], [2.498, 0.951, 5.583], [7.126, 8.416, 7.679], [6.422, 2.822, 6.135], [9.533, 4.225, 5.373], [8.043, 4.89, 9.288], [5.61, 7.315, 9.526], [0.083, 2.857, 15.377], [4.749, 9.755, 10.022], [5.906, 7.376, 7.91], [1.86, 3.09, 19.75], [8.679, 2.823, 19.823], [7.698, 10.439, 13.482], [8.763, 7.017, 23.538], [5.3, 2.8, 19.743], [1.76, 8.272, 21.954], [3.559, 9.507, 20.385], [1.763, 0.297, 22.149], [3.512, 9.684, 22.438], [5.262, 8.272, 21.956], [7.954, 8.618, 12.856], [0.016, 5.868, 23.962], [3.512, 3.061, 23.909], [8.763, 5.545, 22.152], [0.012, 8.307, 23.911], [5.261, 3.021, 21.953], [7.008, 3.06, 23.908], [7.012, 8.31, 23.914], [3.514, 0.62, 23.962], [5.022, 9.508, 18.257], [3.494, 4.265, 20.185], [6.679, 8.783, 15.992], [3.513, 4.432, 22.438], [0.012, 9.682, 22.44], [7.725, 6.921, 14.086], [9.492, 5.254, 15.637], [0.013, 3.059, 23.907], [7.012, 0.62, 23.967], [1.763, 3.022, 21.953], [6.954, 9.51, 20.327], [10.359, 9.321, 20.06], [3.513, 5.87, 23.965], [3.553, 1.76, 20.238], [8.762, 8.272, 21.956], [5.264, 0.296, 22.148], [8.506, 8.385, 19.766], [5.468, 4.383, 18.398], [5.261, 5.546, 22.149], [3.465, 9.672, 15.333], [7.012, 9.682, 22.442], [8.681, 9.404, 17.968], [1.764, 7.017, 23.536], [5.179, 8.308, 19.876], [0.036, 3.869, 20.289], [3.749, 5.372, 18.192], [8.762, 0.296, 22.153], [9.416, 8.815, 14.463], [5.263, 1.767, 23.536], [4.794, 1.603, 18.036], [8.762, 1.768, 23.538], [5.262, 7.017, 23.538], [7.011, 5.871, 23.962], [6.821, 6.162, 16.784], [0.131, 10.434, 18.236], [6.783, 7.046, 19.775], [0.013, 0.62, 23.963], [1.764, 1.769, 23.536], [0.432, 10.046, 16.241], [7.107, 4.226, 20.331], [3.422, 0.315, 18.847], [7.011, 4.433, 22.438], [9.606, 1.515, 18.725], [0.014, 4.433, 22.437], [6.979, 1.742, 19.476], [8.488, 3.918, 18.069], [8.991, 6.767, 18.592], [7.274, 5.486, 18.632], [1.765, 5.547, 22.146], [8.837, 3.293, 16.155], [3.508, 8.311, 23.908], [8.762, 3.021, 21.954], [2.125, 8.458, 16.297], [2.443, 1.376, 14.204], [7.75, 3.554, 14.498], [1.655, 1.382, 18.596], [9.835, 0.528, 14.378], [0.754, 7.042, 16.544], [1.593, 4.862, 15.572], [3.813, 5.059, 16.175], [5.218, 1.126, 15.134], [3.626, 7.333, 17.01], [1.965, 4.406, 18.083], [6.446, 1.91, 13.118], [9.604, 9.162, 11.866], [8.824, 7.568, 16.261], [8.93, 5.113, 13.434], [1.564, 7.47, 19.749], [5.193, 6.86, 15.323], [3.88, 6.844, 19.547], [4.048, 0.36, 12.842], [8.341, 1.298, 15.996], [6.536, 0.234, 17.116], [1.998, 9.333, 18.157], [5.16, 5.398, 13.619]]}, "structure_after_r2SCAN": {"cell_angstrom": [10.5, 10.5, 29.0], "elements": "Si O O O O O O O O O Si Si O Si O O O O O Si O O Si Si Si O O Si O O O O O Si Si Si Si O O O Si O Si O O Si O Si O O O O O O O Si Si O O Si O Si Si O O Si O O O O O Si Hf Hf O Hf Hf O O O Hf O Hf O O O O O O O O O O O Hf Hf O O O O O O O O O O O Hf O O O Hf O Hf Hf O Hf O O Hf O Hf Hf O O Hf O O Hf O O Hf Hf O Hf O O O Hf O Hf O O Hf O O O Th O Th O O O O Sr O Th Th Sr Th O O O Th O O", "tags": "0100100000001111101000011001101000111101010101101010101100100110000111101112121222122222222111221122211212211212121112121222111221112121111212211111111111111111111111", "positions_angstrom": [[1.001, 0.464, 6.031], [0.837, 9.496, 9.811], [0.733, 9.462, 5.404], [10.414, 1.648, 5.689], [1.343, 7.846, 11.838], [9.079, 9.995, 8.368], [3.467, 5.588, 7.243], [7.79, 6.24, 5.043], [2.524, 7.428, 5.418], [0.857, 7.606, 7.356], [3.625, 1.691, 6.494], [9.263, 5.832, 5.625], [1.234, -0.084, 12.276], [2.517, 0.901, 12.49], [9.81, 4.024, 10.848], [4.429, 3.686, 11.603], [2.374, 7.024, 14.239], [1.061, 4.887, 7.592], [7.95, 2.421, 10.013], [0.24, 6.236, 7.985], [2.949, 3.075, 6.981], [9.174, 3.035, 7.722], [0.988, 7.881, 5.753], [3.75, 4.703, 12.74], [1.726, 6.607, 12.798], [4.939, 6.402, 5.094], [7.831, 2.153, 5.664], [9.417, 2.384, 10.798], [10.411, 6.28, 9.551], [4.55, 7.909, 7.175], [4.746, 1.848, 9.874], [6.599, 3.22, 7.722], [0.977, 0.293, 7.636], [2.572, 4.368, 7.855], [3.617, 2.87, 10.466], [0.022, 0.078, 8.924], [9.19, 5.453, 10.232], [7.276, 9.081, 10.226], [10.41, 6.859, 5.033], [5.846, 8.196, 12.081], [3.802, 6.824, 6.21], [2.877, 5.836, 11.935], [9.294, 2.764, 6.099], [0.442, 5.673, 13.211], [5.089, 1.95, 5.827], [5.715, 8.515, 10.534], [2.916, 3.872, 9.382], [7.906, 3.385, 8.699], [2.657, 3.898, 13.6], [3.947, 0.714, 7.728], [2.505, 1.958, 11.265], [9.305, 6.053, 7.25], [9.266, 1.985, 12.324], [6.349, 5.993, 7.204], [10.334, 1.424, 9.845], [3.818, 0.259, 14.406], [7.565, 9.588, 8.698], [6.233, 4.165, 5.268], [8.559, 6.352, 11.398], [6.339, 5.727, 5.598], [6.504, 0.295, 8.473], [4.958, 0.493, 8.981], [0.594, 9.17, 11.375], [2.498, 0.951, 5.583], [7.126, 8.416, 7.679], [6.422, 2.822, 6.135], [9.533, 4.225, 5.373], [8.017, 4.903, 9.253], [5.582, 7.252, 9.5], [-0.089, 2.603, 15.163], [4.706, 9.696, 9.95], [5.906, 7.376, 7.91], [1.618, 2.863, 19.445], [8.447, 2.604, 19.529], [7.639, 10.276, 13.212], [8.511, 6.776, 23.222], [5.054, 2.592, 19.43], [1.508, 8.031, 21.637], [3.344, 9.32, 20.084], [1.511, 0.056, 21.832], [3.26, 9.443, 22.121], [5.01, 8.031, 21.639], [7.92, 8.419, 12.629], [-0.236, 5.627, 23.645], [3.26, 2.82, 23.592], [8.511, 5.304, 21.835], [-0.24, 8.066, 23.594], [5.009, 2.78, 21.636], [6.756, 2.819, 23.591], [6.76, 8.069, 23.597], [3.262, 0.38, 23.646], [4.79, 9.298, 17.952], [3.259, 4.032, 19.878], [6.565, 8.624, 15.745], [3.261, 4.191, 22.121], [-0.24, 9.441, 22.123], [7.578, 6.733, 13.892], [9.311, 5.011, 15.399], [-0.239, 2.818, 23.59], [6.76, 0.379, 23.65], [1.511, 2.781, 21.636], [6.703, 9.299, 19.997], [10.119, 9.107, 19.796], [3.261, 5.629, 23.648], [3.306, 1.548, 19.934], [8.51, 8.031, 21.639], [5.012, 0.055, 21.831], [8.255, 8.164, 19.493], [5.239, 4.197, 18.106], [5.009, 5.305, 21.832], [3.409, 9.383, 15.102], [6.76, 9.442, 22.125], [8.512, 9.163, 17.69], [1.512, 6.776, 23.219], [4.895, 8.074, 19.561], [-0.203, 3.658, 19.979], [3.515, 5.171, 17.922], [8.51, 0.055, 21.836], [9.324, 8.566, 14.182], [5.011, 1.526, 23.219], [4.574, 1.404, 17.752], [8.51, 1.527, 23.221], [5.01, 6.776, 23.221], [6.759, 5.63, 23.645], [6.641, 6.021, 16.53], [-0.071, 10.203, 17.981], [6.519, 6.84, 19.46], [-0.239, 0.379, 23.646], [1.512, 1.528, 23.219], [0.281, 9.795, 15.985], [6.861, 3.995, 20.025], [3.199, 0.104, 18.55], [6.759, 4.192, 22.121], [9.379, 1.284, 18.454], [-0.238, 4.192, 22.12], [6.747, 1.529, 19.158], [8.263, 3.706, 17.793], [8.789, 6.532, 18.368], [7.044, 5.279, 18.345], [1.513, 5.306, 21.829], [8.657, 3.042, 15.927], [3.256, 8.07, 23.591], [8.51, 2.78, 21.637], [1.915, 8.242, 16.055], [2.426, 1.189, 14.123], [7.539, 3.332, 14.297], [1.425, 1.165, 18.28], [9.69, 0.323, 14.149], [0.569, 6.822, 16.362], [1.416, 4.582, 15.341], [3.526, 4.882, 15.938], [5.158, 0.886, 14.991], [3.454, 7.151, 16.786], [1.719, 4.196, 17.81], [6.294, 1.688, 12.954], [9.545, 9.217, 11.672], [8.69, 7.35, 16.033], [8.702, 4.914, 13.252], [1.208, 7.134, 19.44], [5.036, 6.9, 15.123], [3.566, 6.635, 19.303], [4.005, 0.202, 12.695], [8.189, 1.066, 15.764], [6.401, 0.038, 16.978], [1.771, 9.092, 17.927], [4.99, 5.344, 13.519]]}, "run_times": ["melt and quench of 2 cells with the learned potential PET-MAD, 64 runs (166 atoms): 2,112 to 5,669 s each on 4 vCPUs (AMD EPYC, Intel Xeon).", "r²SCAN relaxation, 128 runs (166 atoms): 172 to 1,540 s each on 16 vCPUs (AMD EPYC, Intel Xeon).", "HSE06 single point, 4 runs (166 atoms): 456 to 964 s each on 16 vCPUs (AMD EPYC, Intel Xeon)."]}